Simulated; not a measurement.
{"formula": "Li3PaI7", "space_group": "Cm", "property": "electric field gradients and quadrupole couplings", "method": {"name": "r²SCAN+rVV10", "program": "dft", "known_error": "In our tests on 74 crystals, none a known magnet or with a U, 83 quadrupole couplings lay typically 10% from the measured ones, but small ones can be far off, and in four salts with nearly degenerate d orbitals Fe's Mössbauer splittings were mostly 1.6 to 3 times too large."}, "notes": ["The gradients are for atoms at rest. Vzz is the tensor's principal value of largest size. A coupling is the size of eQVzz/h, for the isotope's tabulated quadrupole moment Q (Stone, IAEA, INDC(NDS)-0833, 2021). A site's number counts its element's sites in the structure's order.", "Spin–orbit coupling is left out, which can move the gradients at and beside Pa and I. In our tests it moved some heavy elements' by next to nothing, and Bi's in Bi₂Se₃ by over half.", "The gradients are those of the magnetic state, whose order, uneven filling of the orbitals or slight distortion can give a site a gradient or an asymmetry that the structure's symmetry forbids. Where it makes a site's atoms differ, the largest is given. An NQR line leaves out the hyperfine field of that order, which would split it.", "The remaining notes are on the crystal's structure and ground state.", "Few compounds of Pa have been made, so a missing competing phase is likelier than usual.", "A partly filled 5f shell has several states in r²SCAN, and a calculation can end in one that is up to 0.1 eV per atom above the lowest, with another gap and another ranking of the magnetic orders.", "r²SCAN puts the filled 5f levels of protactinium too high and the empty ones too low, so the real gap may be much wider than r²SCAN's, as it was by 1.5 to 2 eV in our tests of three dioxides.", "With spin–orbit coupling a gap in r²SCAN+rVV10 is usually too narrow, so it needn't be nearer the real one than the gap without.", "r²SCAN+rVV10 can choose the wrong magnetic order, or give one to a crystal that really has none."], "caution": "Some of these results are doubtful; see the notes after them.", "structure": {"cell": {"a": 14.061, "b": 8.47, "c": 9.837, "beta": 130.31}, "sites": [["Li", "2a", 0, 0, 0], ["Li", "4b", 0.0489, 0.266, 0.6627], ["Pa", "2a", 0.504, 0, 0.0928], ["I", "2a", 0.4435, 0, 0.7325], ["I", "2a", 0.5428, 0, 0.4375], ["I", "2a", 0.9602, 0, 0.6883], ["I", "4b", 0.1899, 0.2408, 0.2285], ["I", "4b", 0.3106, 0.2623, 0.9398]], "relaxed_in": "r²SCAN+rVV10", "starting_structure": "a calculated one from the Alexandria database"}, "values": {"sites": {"Li1": {"Vzz_1e21_V_per_m2": -0.029, "asymmetry": 0.1, "isotope": "7Li", "quadrupole_coupling_size_MHz": 0.028, "highest_NQR_line_MHz": 0.014}, "Li2": {"Vzz_1e21_V_per_m2": -0.106, "asymmetry": 0.59, "isotope": "7Li", "quadrupole_coupling_size_MHz": 0.103, "highest_NQR_line_MHz": 0.054}, "Pa": {"Vzz_1e21_V_per_m2": null}, "I1": {"Vzz_1e21_V_per_m2": 15.3, "asymmetry": 0.15, "Vzz_axis": "along c", "isotope": "127I", "quadrupole_coupling_size_MHz": 255, "highest_NQR_line_MHz": 76.2}, "I2": {"Vzz_1e21_V_per_m2": 17.4, "asymmetry": 0.89, "Vzz_axis": "towards a neighbouring Pa", "isotope": "127I", "quadrupole_coupling_size_MHz": 289, "highest_NQR_line_MHz": 77.8}, "I3": {"Vzz_1e21_V_per_m2": -14.1, "asymmetry": 0.38, "Vzz_axis": "at 74° to its shortest bond (to Li)", "isotope": "127I", "quadrupole_coupling_size_MHz": 234, "highest_NQR_line_MHz": 68.4}, "I4": {"Vzz_1e21_V_per_m2": -9.16, "asymmetry": 0.97, "isotope": "127I", "quadrupole_coupling_size_MHz": 152, "highest_NQR_line_MHz": 40.5}, "I5": {"Vzz_1e21_V_per_m2": 14.0, "asymmetry": 0.78, "Vzz_axis": "at 31° to its shortest bond (to Li)", "isotope": "127I", "quadrupole_coupling_size_MHz": 233, "highest_NQR_line_MHz": 64.1}}}, "ground_state": {"method": "r²SCAN+rVV10", "program": "dft", "energy_above_hull_meV_per_atom": 82, "magnetic_order": "antiferromagnetic"}, "notes_on_the_results": {"notes": ["In 10²¹ V/m², Vzz comes out as +7.51 (asymmetry 0.77) at Pa. That isn't given as a value, since the f shell may be partly filled, and this calculation can't be relied on for which of its orbitals are filled.", "By Löwdin's projections, I1's p orbital along the axis of Vzz holds 1.70 electrons, and the two across it 1.85 each on average; I2's p orbital along the axis of Vzz holds 1.69 electrons, and the two across it 1.85 each on average; I3's p orbital along the axis of Vzz holds 1.96 electrons, and the two across it 1.88 each on average. These counts move charge from anions to cations, so they compare only between sites with like neighbours, and to about 0.03 electron. In our tests an imbalance of under 0.2 electron followed the gradient poorly.", "Where the asymmetry is near 1, Vzz's sign and axis say little.", "The remaining notes are on the crystal's structure and ground state.", "The ground state's moments on protactinium are the spins alone, without the orbital moments that spin–orbit coupling brings. The real moments on protactinium, and their order, may be quite different, or they may vanish.", "The spins lie 8.2 Å or more apart and hardly couple, so they would be paramagnetic at all but the lowest temperatures.", "The ground state's band edges weren't searched for again with spin–orbit coupling, so its gap with that may be too wide."]}, "run_times": {"this_property": ["r²SCAN+rVV10 single point with electric field gradients (22 atoms, 48 k-points, spin-polarised): 16 min on 16 vCPUs (Intel Xeon).", "r²SCAN+rVV10 single point (22 atoms, 48 k-points, spin-polarised): 14 min on 16 vCPUs (Intel Xeon).", "Together these used 8.1 vCPU-hours."]}}